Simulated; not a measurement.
{"formula": "Ca2AgGa12", "space_group": "P4/nbm", "property": "relaxed structure and formation energy", "method": {"name": "r²SCAN", "program": "dft", "known_error": "On alloys and other crystals with few anions or none in our tests, it missed measured formation enthalpies by 0.05 eV per atom and volumes by 1.5% on average. Its competing phases and elements may have used any of our builds. Put on one zero, their energies agreed within 0.13 meV per atom in nine of ten, but about one magnetic run in fifty ended in another state."}, "notes": ["The hull is built from a list of measured and predicted phases of these elements, in the same method. Most of those were relaxed by a learned potential and then loosely by DFT, which in a few left the potential's cell as it was.", "In our tests the cohesive energies of 22 transition metals missed by 0.4 eV per atom on average, and a compound carries its elements' errors in proportion.", "The states at the Fermi level are averaged over about 0.1 eV.", "A label such as Ga1 counts that element's sites, in the structure's order.", "The formation energy is relative to fcc Ca, fcc Ag and α-Ga.", "Our list of phases has no other structure of this formula, so none was compared."], "caution": "Some of these results are doubtful; see the notes after them.", "values": {"formation_energy_eV_per_atom": -0.261, "energy_above_hull_meV_per_atom": 22, "cohesive_energy_eV_per_atom": 3.0, "band_gap_eV": 0.0, "states_at_fermi_level_per_eV_per_atom": 0.22, "unenhanced_sommerfeld_coefficient_mJ_per_K2_per_mol_of_atoms": 0.52, "density_g_per_cm3": 5.76, "volume_Å3_per_atom": 19.71, "magnetic_order": "none", "dimensions_of_bonding": 3, "is_polar": false, "nearest_neighbours_Å": {"Ga–Ga": 2.45, "Ag–Ga": 2.61, "Ca–Ga": 3.25}, "neighbours": {"Ca": "16 Ga at 3.25 to 3.64 Å", "Ag": "8 Ga at 2.61 Å [cube]", "Ga1": "5 Ga (1 at 2.45 and 4 at 2.59 Å) and 4 Ca at 3.25 Å", "Ga2": "5 Ga (1 at 2.45 and 4 at 2.56 Å) and 4 Ca at 3.36 Å", "Ga3": "7 Ga (2 at 2.59, 1 at 2.91 and 4 at 3.07 Å), 2 Ag at 2.61 Å and 2 Ca at 3.30 Å", "Ga4": "7 Ga (1 at 2.46, 2 at 2.56 and 4 at 3.09 Å) and 2 Ca at 3.31 and 3.64 Å [2 more Ga at 3.60 Å]"}, "shortest_distances_of_other_pairs_Å": {"Ca–Ag": 3.94}, "lowest_mixture_of_other_formulas": [{"formula": "CaGa4", "space_group": "I4/mmm", "share_of_atoms": 0.667, "formation_energy_eV_per_atom": -0.422, "structure_is_from": "the Materials Project"}, {"formula": "Ga", "share_of_atoms": 0.244}, {"formula": "Ag3Ga", "space_group": "R3", "share_of_atoms": 0.089, "formation_energy_eV_per_atom": -0.014, "structure_is_by_analogy": true}], "energy_above_that_mixture_meV_per_atom": 22}, "structure": {"origin_choice": 2, "cell": {"a": 6.137, "c": 15.697}, "sites": [["Ca", "4h", 0.75, 0.25, 0.2511], ["Ag", "2c", 0.75, 0.25, 0], ["Ga", "4g", 0.25, 0.25, 0.1823], ["Ga", "4g", 0.25, 0.25, 0.3384], ["Ga", "8m", -0.0001, 0.0001, 0.0926], ["Ga", "8m", 0.0308, 0.9692, 0.4236]], "relaxed_in": "r²SCAN", "before_relaxation": {"source": "a calculated one from the Alexandria database", "space_group": "P4/nbm", "origin_choice": 2, "cell": {"a": 6.256, "c": 15.599}, "sites": [["Ca", "4h", 0.75, 0.25, 0.248], ["Ag", "2c", 0.75, 0.25, 0], ["Ga", "4g", 0.25, 0.25, 0.1867], ["Ga", "4g", 0.25, 0.25, 0.3475], ["Ga", "8m", 0, 0, 0.0934], ["Ga", "8m", 0.0801, 0.9199, 0.4311]]}}, "notes_on_the_results": {"notes": ["DFT reaches this structure both by itself and after a learned potential has taken the relaxation's first steps. No distortion of lower symmetry was looked for, except any that an order of spins or orbitals brings, so the crystal may be unstable against one.", "The crystal's relaxation moved far from the starting structure.", "No moments survive from a start with parallel spins."]}, "run_times": {"relaxation_and_ground_state": ["The learned potential PET-MAD, first guess at the structure, which DFT may not use (30 atoms): 13 s on 4 vCPUs (Intel Xeon).", "r²SCAN single point, 3 runs (30 atoms): from 36 s (64 k-points, light settings) to 47 s (16 k-points, spin-polarised) on 4 vCPUs (Intel Xeon), summing to 2.1 min.", "r²SCAN single point, 2 runs (30 atoms): 26 s (144 k-points) and 57 s (64 k-points, spin-polarised, light settings) on 16 vCPUs (Intel Xeon).", "r²SCAN relaxation, 3 runs (30 atoms, 8 steps): from 24 s (32 k-points) to 71 s (72 k-points) on 16 vCPUs (Intel Xeon), summing to 2.4 min.", "r²SCAN single point with band energies (30 atoms, 100 k-points, bands at 63 k-points): 44 s on 16 vCPUs (Intel Xeon).", "Together these used 81 vCPU-minutes."]}}